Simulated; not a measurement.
{"formula": "CaYbInS4", "space_group": "Pnma", "property": "Bader charges", "method": {"name": "r²SCAN+rVV10, with Bader's analysis of the density", "program": "our DFT code", "known_error": "In our tests on over 100 crystals, our DFT code's and VASP's mean charges of an element differed by 0.01 e in the median, and by about 0.3 e at most, in perchlorates, where our DFT code's match a calculation with all the electrons."}, "notes": ["A Bader charge is not an oxidation state: in a salt it's usually smaller, and in an alloy it also counts how the atoms share the space.", "Our own script averages the atoms' charges, and gives any maximum of the density on a bond between two like atoms of a non-metal or metalloid to those atoms.", "The values leave out spin–orbit coupling.", "The remaining notes are on the crystal's structure and ground state.", "r²SCAN binds trivalent Yb too weakly, by about 0.6 eV for each Yb atom beyond its usual error, and divalent YbCl₂ by 0.4, in our tests against measurement. It also puts Yb's filled 4f levels too high, which narrows the gap of a compound of divalent Yb or closes it.", "Beside the open 4f shell of trivalent Ce, Eu or Yb, the gap in r²SCAN+rVV10 usually opens at the 4f levels, and was 4 to 8 times too narrow in our tests on five oxides.", "r²SCAN+rVV10 can choose the wrong magnetic order, or give one to a crystal that really has none."], "caution": "The crystal's structure or ground state is in some doubt; see the notes after the results.", "values": {"mean_charges_e": {"Ca": 1.55, "Yb": 1.89, "In": 1.33, "S": -1.19}, "mean_basin_volumes_Å3": {"Ca": 13.6, "Yb": 14.4, "In": 19.1, "S": 32.6}}, "structure": {"cell": {"a": 13.575, "b": 7.969, "c": 6.566}, "sites": [["Ca", "4c", 0.2307, 0.25, 0.4922], ["Yb", "4a", 0, 0, 0], ["In", "4c", 0.4076, 0.25, 0.9154], ["S", "4c", 0.0714, 0.25, 0.7621], ["S", "4c", 0.414, 0.25, 0.2834], ["S", "8d", 0.1641, 0.5083, 0.2344]], "relaxed_in": "r²SCAN+rVV10", "starting_structure": "a calculated one from the Materials Project"}, "ground_state": {"method": "r²SCAN+rVV10", "program": "our DFT code", "energy_above_hull_meV_per_atom": 46, "magnetic_order": "antiferromagnetic"}, "notes_on_the_results": {"notes": ["The remaining notes are on the crystal's structure and ground state.", "The ground state's band edges weren't searched for again with spin–orbit coupling, so its gap with that may be too wide."]}, "run_times": {"this_property": ["Our DFT code, r²SCAN+rVV10 single point with Bader charges (28 atoms, 60 k-points, spin-polarised): 8.8 min on 16 vCPUs (AMD EPYC)."]}}